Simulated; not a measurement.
{"formula": "AgZn11Ga17", "space_group": "Cm", "property": "orbital make-up of the electronic states", "method": {"name": "r²SCAN, with Löwdin's projections of the states", "program": "our DFT code", "known_error": "In our tests on 61 crystals, our DFT code and VASP agreed within 0.05 eV on a centre and 1 point on a share nine times in ten, but another choice of orbitals often changes a share by 10 to 60% of itself, and typically moves a centre by 0.1 eV, or by 0.3 for an early metal's d and 0.7 for a metal's p."}, "notes": ["Our DFT code projects the states on free atoms' orbitals, made orthogonal by Löwdin's method, and our own script averages over energy, so counts and shares are approximate.", "A shell's centre is the mean energy of the middle 80% of its filled states, over all its element's atoms, and its marks are the means around their 10% and 90% points. Its count includes its share of the bonds, so a formally empty shell has one too.", "In our tests against measurement (in arXiv:1505.05245 and arXiv:2007.11150), r²SCAN put the d states of Zn and Cd 1.6 to 3.2 eV too high.", "Energies are from the Fermi level, and states are counted down to −12 eV, or −17 for Zn 3d, Ga 4s and Ga 4p. A shell may have gaps between its marks, so its centre is a mean and needn't be a level. Weight in a distant band can pull a mark far out, and the centre too.", "Densities of states are of both spins, and are converged to about 5%, except beside narrow peaks and in dips. Those at the Fermi level are averaged over about 0.1 eV, so beside a steep edge they take in its tail.", "The rest of the states lies in shells that aren't named, such as most elements' outer s, or in no orbital, as between the atoms. Most metals' empty p shells aren't projected on, so their neighbours' counts and shares take in part of that weight."], "caution": "The crystal's structure or ground state is in some doubt; see the notes after the results.", "values": {"filled_shells": {"Ag 4d": {"electrons_per_atom": 9.7, "centre_eV": -5.71, "lower_mark_eV": -6.7, "upper_mark_eV": -4.3}, "Zn 3d": {"electrons_per_atom": 9.9, "centre_eV": -7.85, "lower_mark_eV": -8.2, "upper_mark_eV": -7.4}, "Ga 4s": {"electrons_per_atom": 1.4, "centre_eV": -5.77, "lower_mark_eV": -10.1, "upper_mark_eV": -1.3}, "Ga 4p": {"electrons_per_atom": 2.3, "centre_eV": -4.13, "lower_mark_eV": -9.0, "upper_mark_eV": -0.7}}, "states_at_the_fermi_level_per_eV_per_atom": 0.3, "mean_states_per_eV_per_atom_in_ranges_from_the_fermi_level": {"−1.5 to 0 eV": 0.32, "−0.3 to 0 eV": 0.31, "0 to 0.3 eV": 0.29, "0 to 1.5 eV": 0.32}, "shares_at_the_fermi_level_percent": {"Ga 4p": 59, "Ga 4s": 19, "Zn 3d": 1, "Ag 4d": 1, "the rest": 20}, "states_at_the_fermi_level_per_eV_per_atom_of_its_element": {"Ag 4d": 0.062, "Zn 3d": 0.012, "Ga 4s": 0.1, "Ga 4p": 0.3}}, "structure": {"cell": {"a": 9.995, "b": 13.836, "c": 8.741, "beta": 126.39}, "sites": [["Ag", "2a", 0.0023, 0, -0.0134], ["Zn", "2a", 0.1929, 0, 0.3924], ["Zn", "4b", 0.0151, 0.4028, 0.1931], ["Zn", "4b", 0.094, 0.097, 0.58], ["Zn", "4b", 0.1163, 0.316, 0.9925], ["Zn", "4b", 0.2084, 0.4014, 0.755], ["Zn", "4b", 0.3, 0.3086, 0.3788], ["Ga", "2a", 0.2249, 0, 0.9205], ["Ga", "2a", 0.4265, 0, 0.8235], ["Ga", "2a", 0.4836, 0, 0.4446], ["Ga", "2a", 0.8063, 0, 0.361], ["Ga", "2a", 0.7466, 0, 0.0321], ["Ga", "4b", 0.0969, 0.2829, 0.4797], ["Ga", "4b", 0.2489, 0.1443, 0.1913], ["Ga", "4b", 0.3003, 0.2109, 0.8908], ["Ga", "4b", 0.3795, 0.1558, 0.601], ["Ga", "4b", 0.4717, 0.3417, 0.7732], ["Ga", "4b", 0.4587, 0.3519, 0.1924]], "relaxed_in": "r²SCAN", "starting_structure": "a calculated one from the Alexandria database"}, "ground_state": {"method": "r²SCAN", "program": "our DFT code", "energy_above_hull_meV_per_atom": 104, "magnetic_order": "none"}, "notes_on_the_results": {"notes": ["Within 1.5 eV of the Fermi level the density of states, per eV and atom and averaged over about 0.1 eV, is highest (0.36) at +1.30 eV. Within 1.5 eV of the Fermi level it is lowest (0.29) at +0.05 eV.", "The remaining notes are on the crystal's structure and ground state.", "The crystal's relaxation moved far from the starting structure."]}, "run_times": {"this_property": ["Our DFT code, r²SCAN single point with density of states (29 atoms, 5×5×5 k-mesh, 10×10×10 k-mesh for the density of states): 19 min on 16 vCPUs (Intel Xeon)."]}}